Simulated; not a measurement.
{"material": "amorphous Tb₂O₃ on monolayer WSe₂", "family": "amorphous insulators on monolayer channels", "design": {"channel": "WSe2", "host": "Tb", "guest": null, "share": 0.1, "nitrogen": 0}, "what": "one periodic stack of amorphous Tb₂O₃ and monolayer WSe₂, with two interfaces", "formula": "Tb46W12H8O73Se24", "method": "A stack is periodic, with one perfect trigonal prismatic sheet of 12 formula units between the two faces of a film of the insulator. The film was melted and quenched alone by the learned potential PET-MAD, with every mass set to 25 u, and four hydrogens on each face, which extra anions balance (two H₂O in an oxide). Restraints kept it within 21 Å, the anions apart, and each hydrogen on an anion near its face. That potential, with D3's dispersion, laid the sheet on the film and set the stack's height. Then r²SCAN+rVV10 relaxed its atoms for up to about eight steps at Γ, and r²SCAN at one other k-point lined up the sheet and the film's middle by the potentials at their atoms. The insulator's edges are medians over 6 cells of the glass alone, which PET-MAD quenched and r²SCAN relaxed. They are from PBE0 with 1/ε∞ of exact exchange, in one snapshot of PET-MAD's zero-point and 300 K vibrations. The sheet is cut from the 2H crystal, as r²SCAN+rVV10 relaxes that. Its edges are the free sheet's in HSE06, each moved as spin–orbit coupling moves r²SCAN's. The code is our DFT code, but for the crystal, the spin–orbit shifts and the glass's ε∞, which are VASP's.", "check_against_measurements": {"summary": "This method failed its check, against 20 barriers for holes by photoemission on MoS₂ and WS₂ of one or more layers. A change of insulator was 1.31 eV off (root mean square), where 0.5 was allowed and predicting no change gives 1.28. The values were 1.0 eV off, and the worst, one each of TiO₂ and ZnO, 2.5 eV. Three changes of channel on silica were 0.95 eV off, against 0.57. Six conduction edges by internal photoemission were from 0.4 eV too low to 1.4 eV too high. These figures are from before hydrogen was tethered to the anions in the melt. The channel's gap, which the barrier for electrons subtracts, is unchecked, as are the density, the permittivity and the bonds.", "properties": {}}, "known_limit": "Where our DFT code holds a lanthanide's 4f shell in the core, it uses pslibrary's PAW files with an added f projector. That projector was set by agreement with VASP, so a repeat in VASP isn't wholly independent.", "caveats": ["The barriers rest on the dipoles of the film's faces, which the potential and the assumed amount of hydrogen set, and the standard errors leave that out. The potential feels no long-range field, and nothing keeps a film unpolarised. So a stack's barriers are for the film's middle, between faces whose own can differ by 2 eV. An insulator that is grown on a sheet may meet it quite differently, and its screening of the sheet's gap isn't included.", "A stack has a gap if r²SCAN gives it over 0.3 eV at its one k-point. The others are averaged in, and the mean is unsound if they are the majority.", "The learned potential treated Tb as Y. DFT has Tb with its 4f shell in the core, so the edges leave out any 4f levels.", "By our own rule, a cell is partly crystallised if its cations' strongest Bragg peak is over half a perfect crystal's. Glassy ones have 0.15 to 0.4 of it, and some lie between.", "The hybrid's gaps of these glasses can miss those of real films by about 2 eV either way. Silica's is 9.9 eV against a measured 8.9 (Afanas'ev and Stesmans, 2000).", "The quick quench leaves defects in some films, such as molecules of water, or silicon with under four anions."], "this_stack": {"electron_barrier_ev": 2.286, "hole_barrier_ev": 1.109, "r2scan_gap_at_one_k_point_ev": 1.904}, "mean_of_all_stacks": {"electron_barrier_ev": 2.622, "hole_barrier_ev": 0.774, "percent_with_a_gap": 100.0}, "partly_crystallised": false, "strongest_bragg_peak_of_the_cations": 0.348, "closest_pair_across_without_hydrogen": {"atoms": "Se–O", "angstrom": 3.02}, "hydrogens_on_no_anion": 0, "oxygens_with_two_or_more_hydrogens": 0, "quench_ps": 13.8, "structure_from_learned_potential": {"lattice_angstrom": [[11.424, 0.0, 0.0], [-5.712, 9.894, 0.0], [0.0, 0.0, 25.279]], "sites_fractional": [["W", 0.1773, 0.698, 0.0618], ["Se", 0.8415, 0.3653, 0.9954], ["Se", 0.8436, 0.3645, 0.1276], ["W", 0.3422, 0.0305, 0.0624], ["Se", 0.0104, 0.6982, 0.9965], ["Se", 0.0109, 0.6966, 0.1285], ["W", 0.178, 0.1984, 0.0614], ["Se", 0.8418, 0.8633, 0.9995], ["Se", 0.8439, 0.8663, 0.1296], ["W", 0.3429, 0.5317, 0.0616], ["Se", 0.0095, 0.198, 0.9966], ["Se", 0.0115, 0.2026, 0.1249], ["W", 0.5102, 0.8651, 0.0626], ["Se", 0.1782, 0.5333, 0.9951], ["Se", 0.1763, 0.5315, 0.1276], ["W", 0.5091, 0.3641, 0.0625], ["Se", 0.174, 0.0283, 0.9966], ["Se", 0.1755, 0.0317, 0.1279], ["W", 0.6749, 0.6988, 0.0645], ["Se", 0.3444, 0.3646, 0.9955], ["Se", 0.3425, 0.3646, 0.1278], ["W", 0.8413, 0.0314, 0.0629], ["Se", 0.5114, 0.6993, 0.9968], ["Se", 0.5067, 0.6973, 0.129], ["W", 0.6765, 0.1977, 0.0619], ["Se", 0.3443, 0.8654, 0.9962], ["Se", 0.3427, 0.8643, 0.1281], ["W", 0.8446, 0.5316, 0.0626], ["Se", 0.5085, 0.1967, 0.9966], ["Se", 0.5097, 0.1976, 0.1279], ["W", 0.0096, 0.8631, 0.0633], ["Se", 0.6774, 0.5351, 0.9991], ["Se", 0.6765, 0.5302, 0.1288], ["W", 0.0104, 0.3686, 0.0607], ["Se", 0.6763, 0.0305, 0.9963], ["Se", 0.6762, 0.0324, 0.1286], ["O", 0.2372, 0.2005, 0.492], ["Tb", 0.0262, 0.7302, 0.8447], ["O", 0.7437, 0.339, 0.553], ["Tb", 0.5417, 0.6009, 0.4533], ["O", 0.4261, 0.9388, 0.3751], ["Tb", 0.8734, 0.8029, 0.6112], ["O", 0.6303, 0.4002, 0.8885], ["O", 0.979, 0.756, 0.2476], ["O", 0.9878, 0.725, 0.5432], ["O", 0.4479, 0.4137, 0.7266], ["Tb", 0.7268, 0.4479, 0.3669], ["O", 0.0265, 0.8975, 0.4467], ["O", 0.1929, 0.7411, 0.4547], ["Tb", 0.7183, 0.9742, 0.8266], ["O", 0.7532, 0.6238, 0.318], ["Tb", 0.3554, 0.4201, 0.3509], ["Tb", 0.0748, 0.0627, 0.8413], ["Tb", 0.2993, 0.7162, 0.7966], ["Tb", 0.4892, 0.7318, 0.5761], ["O", 0.8678, 0.3417, 0.7645], ["O", 0.2779, 0.1256, 0.2522], ["O", 0.1032, 0.6836, 0.771], ["O", 0.8611, 0.7413, 0.8923], ["Tb", 0.9138, 0.544, 0.7305], ["O", 0.5507, 0.1456, 0.6662], ["O", 0.97, 0.0046, 0.5471], ["Tb", 0.5228, 0.9544, 0.6951], ["Tb", 0.8658, 0.8753, 0.7368], ["Tb", 0.4411, 0.2434, 0.4546], ["Tb", 0.4681, 0.2414, 0.7203], ["Tb", 0.0929, 0.7211, 0.3048], ["Tb", 0.1001, 0.06, 0.3898], ["O", 0.5301, 0.4426, 0.3983], ["O", 0.8841, 0.0054, 0.8892], ["Tb", 0.0512, 0.9625, 0.2581], ["O", 0.6987, 0.9845, 0.3189], ["Tb", 0.1798, 0.8879, 0.726], ["O", 0.128, 0.2893, 0.3491], ["O", 0.7173, 0.7869, 0.7995], ["O", 0.501, 0.2269, 0.8064], ["O", 0.9317, 0.0646, 0.7838], ["O", 0.247, 0.0998, 0.7184], ["O", 0.962, 0.5873, 0.3676], ["O", 0.72, 0.7583, 0.6755], ["O", 0.0428, 0.4009, 0.4717], ["Tb", 0.6424, 0.1058, 0.3679], ["Tb", 0.7442, 0.5251, 0.5279], ["Tb", 0.7039, 0.7937, 0.3345], ["Tb", 0.0675, 0.4419, 0.3817], ["O", 0.3799, 0.9219, 0.7673], ["Tb", 0.3676, 0.0684, 0.3196], ["O", 0.9325, 0.9613, 0.3276], ["O", 0.3182, 0.5495, 0.4068], ["O", 0.2345, 0.6337, 0.5814], ["O", 0.4599, 0.497, 0.8362], ["Tb", 0.7159, 0.3123, 0.8244], ["O", 0.1556, 0.3057, 0.5886], ["O", 0.4922, 0.8274, 0.8503], ["O", 0.0364, 0.8848, 0.7922], ["Tb", 0.5956, 0.5489, 0.6696], ["O", 0.8246, 0.1232, 0.5209], ["O", 0.6924, 0.4232, 0.7023], ["Tb", 0.9162, 0.1412, 0.3201], ["Tb", 0.367, 0.3748, 0.5634], ["Tb", 0.9786, 0.688, 0.4462], ["O", 0.9543, 0.0947, 0.4321], ["O", 0.2724, 0.076, 0.8738], ["O", 0.2983, 0.8644, 0.6584], ["Tb", 0.7899, 0.0289, 0.5979], ["Tb", 0.3842, 0.053, 0.6059], ["Tb", 0.3981, 0.2964, 0.8682], ["O", 0.6485, 0.8041, 0.4135], ["O", 0.3291, 0.8581, 0.2774], ["O", 0.3816, 0.24, 0.6236], ["O", 0.588, 0.1519, 0.4476], ["Tb", 0.797, 0.2783, 0.4819], ["Tb", 0.2934, 0.4128, 0.7687], ["O", 0.4484, 0.7921, 0.4987], ["O", 0.4202, 0.5403, 0.6251], ["Tb", 0.4031, 0.9254, 0.4626], ["O", 0.5321, 0.4139, 0.5074], ["O", 0.7411, 0.5747, 0.6084], ["O", 0.3931, 0.5453, 0.5163], ["O", 0.9801, 0.1153, 0.2409], ["O", 0.0003, 0.5095, 0.6547], ["O", 0.7079, 0.8133, 0.5577], ["Tb", 0.1338, 0.9734, 0.5224], ["O", 0.1506, 0.9296, 0.3301], ["O", 0.2328, 0.7912, 0.8648], ["O", 0.6454, 0.1143, 0.8566], ["O", 0.4878, 0.632, 0.3168], ["O", 0.5687, 0.9271, 0.615], ["O", 0.3211, 0.1843, 0.3797], ["Tb", 0.9065, 0.1942, 0.725], ["Tb", 0.678, 0.61, 0.8402], ["O", 0.8039, 0.4641, 0.4503], ["O", 0.5849, 0.2381, 0.3318], ["Tb", 0.1058, 0.7128, 0.6133], ["O", 0.8556, 0.276, 0.3681], ["Tb", 0.4135, 0.0059, 0.8501], ["Tb", 0.3823, 0.7306, 0.3441], ["O", 0.7647, 0.6813, 0.4687], ["O", 0.6954, 0.0133, 0.7438], ["Tb", 0.1957, 0.4807, 0.6495], ["O", 0.2905, 0.5848, 0.7324], ["O", 0.8321, 0.2001, 0.647], ["O", 0.1314, 0.3021, 0.7036], ["O", 0.3566, 0.044, 0.5177], ["O", 0.158, 0.9626, 0.6078], ["O", 0.2102, 0.2707, 0.8346], ["O", 0.8281, 0.5547, 0.8111], ["O", 0.9335, 0.0089, 0.6617], ["Tb", 0.0481, 0.2165, 0.5068], ["Tb", 0.2394, 0.5947, 0.4942], ["Tb", 0.1529, 0.1487, 0.6518], ["O", 0.9826, 0.7556, 0.6824], ["Tb", 0.8182, 0.8999, 0.4764], ["O", 0.1831, 0.5912, 0.3202], ["Tb", 0.7578, 0.3346, 0.6365], ["H", 0.8235, 0.6569, 0.2904], ["H", 0.3189, 0.1826, 0.222], ["H", 0.3407, 0.847, 0.2403], ["H", 0.0042, 0.1739, 0.2105], ["H", 0.6687, 0.4219, 0.9234], ["H", 0.8863, 0.0468, 0.9225], ["H", 0.8638, 0.8256, 0.9008], ["H", 0.474, 0.7827, 0.8841]]}, "structure_after_r2scan": {"lattice_angstrom": [[11.424, 0.0, 0.0], [-5.712, 9.894, 0.0], [0.0, 0.0, 25.279]], "sites_fractional": [["W", 0.136, 0.7061, 0.0602], ["Se", 0.8011, 0.372, 0.9933], ["Se", 0.8017, 0.3725, 0.1259], ["W", 0.3007, 0.0379, 0.0604], ["Se", 0.9697, 0.7056, 0.994], ["Se", 0.9677, 0.7028, 0.1264], ["W", 0.1343, 0.2046, 0.0605], ["Se", 0.7986, 0.8686, 0.9964], ["Se", 0.8017, 0.8722, 0.128], ["W", 0.3008, 0.5382, 0.0604], ["Se", 0.9681, 0.2062, 0.9948], ["Se", 0.967, 0.2087, 0.1249], ["W", 0.4681, 0.8727, 0.0611], ["Se", 0.1366, 0.5408, 0.9934], ["Se", 0.1346, 0.5392, 0.1264], ["W", 0.4681, 0.3723, 0.0607], ["Se", 0.1327, 0.0367, 0.9945], ["Se", 0.1339, 0.0372, 0.1265], ["W", 0.6335, 0.7045, 0.0623], ["Se", 0.3011, 0.3709, 0.9941], ["Se", 0.3008, 0.3715, 0.1267], ["W", 0.8004, 0.0379, 0.061], ["Se", 0.4687, 0.7058, 0.9952], ["Se", 0.4656, 0.7046, 0.1274], ["W", 0.6357, 0.205, 0.0599], ["Se", 0.303, 0.8736, 0.994], ["Se", 0.3008, 0.8721, 0.127], ["W", 0.8012, 0.5386, 0.0599], ["Se", 0.4673, 0.2046, 0.9944], ["Se", 0.4692, 0.2052, 0.1259], ["W", 0.967, 0.8698, 0.061], ["Se", 0.6335, 0.5409, 0.9953], ["Se", 0.6354, 0.5374, 0.1274], ["W", 0.9687, 0.3751, 0.0594], ["Se", 0.6347, 0.0372, 0.9942], ["Se", 0.6349, 0.0394, 0.1271], ["O", 0.2514, 0.1979, 0.4935], ["Tb", 0.02, 0.7193, 0.8467], ["O", 0.744, 0.3335, 0.5541], ["Tb", 0.5501, 0.6021, 0.4538], ["O", 0.4441, 0.9369, 0.3772], ["Tb", 0.8877, 0.8024, 0.6104], ["O", 0.6365, 0.4008, 0.886], ["O", 0.0042, 0.7551, 0.2447], ["O", 0.9982, 0.7257, 0.5437], ["O", 0.4997, 0.4425, 0.7447], ["Tb", 0.7416, 0.4458, 0.3682], ["O", 0.033, 0.8983, 0.4459], ["O", 0.2092, 0.7514, 0.46], ["Tb", 0.7229, 0.9698, 0.8268], ["O", 0.7766, 0.6271, 0.3184], ["Tb", 0.3713, 0.4179, 0.3504], ["Tb", 0.0784, 0.0567, 0.8441], ["Tb", 0.3009, 0.7048, 0.8022], ["Tb", 0.501, 0.7269, 0.5777], ["O", 0.8852, 0.3426, 0.7665], ["O", 0.3033, 0.1126, 0.2491], ["O", 0.1097, 0.6814, 0.7744], ["O", 0.8289, 0.7117, 0.8872], ["Tb", 0.9259, 0.5411, 0.731], ["O", 0.5616, 0.1411, 0.6711], ["O", 0.9843, 0.0021, 0.5485], ["Tb", 0.5285, 0.9454, 0.6981], ["Tb", 0.8791, 0.8704, 0.7364], ["Tb", 0.4565, 0.2424, 0.4548], ["Tb", 0.4792, 0.2439, 0.7219], ["Tb", 0.1087, 0.7167, 0.3064], ["Tb", 0.1093, 0.0641, 0.3881], ["O", 0.5451, 0.4425, 0.3984], ["O", 0.888, 0.0069, 0.8904], ["Tb", 0.0765, 0.9626, 0.2568], ["O", 0.7172, 0.9854, 0.3137], ["Tb", 0.1919, 0.8865, 0.7298], ["O", 0.1393, 0.2813, 0.3471], ["O", 0.7122, 0.7821, 0.7932], ["O", 0.5004, 0.217, 0.8089], ["O", 0.9371, 0.0556, 0.7841], ["O", 0.2571, 0.101, 0.7205], ["O", 0.9797, 0.5828, 0.3698], ["O", 0.7283, 0.7564, 0.6736], ["O", 0.0538, 0.3988, 0.4726], ["Tb", 0.6655, 0.1009, 0.3698], ["Tb", 0.7551, 0.5269, 0.5283], ["Tb", 0.7221, 0.7959, 0.3335], ["Tb", 0.0787, 0.4336, 0.3819], ["O", 0.3854, 0.9113, 0.7712], ["Tb", 0.3852, 0.0638, 0.3227], ["O", 0.9504, 0.9688, 0.3228], ["O", 0.3342, 0.5448, 0.4073], ["O", 0.2486, 0.636, 0.5824], ["O", 0.4466, 0.4997, 0.8452], ["Tb", 0.7209, 0.3067, 0.8231], ["O", 0.1665, 0.3021, 0.5901], ["O", 0.4976, 0.8267, 0.8535], ["O", 0.0435, 0.88, 0.7953], ["Tb", 0.6075, 0.5457, 0.6699], ["O", 0.8355, 0.1175, 0.523], ["O", 0.7032, 0.4174, 0.7041], ["Tb", 0.9335, 0.1473, 0.3078], ["Tb", 0.3777, 0.3698, 0.5644], ["Tb", 0.9907, 0.689, 0.4463], ["O", 0.9646, 0.0969, 0.4336], ["O", 0.2767, 0.0718, 0.8802], ["O", 0.3085, 0.8652, 0.6607], ["Tb", 0.7996, 0.0251, 0.6001], ["Tb", 0.3996, 0.0542, 0.6084], ["Tb", 0.4041, 0.2917, 0.8703], ["O", 0.6601, 0.8092, 0.4116], ["O", 0.345, 0.8532, 0.2806], ["O", 0.4028, 0.248, 0.6299], ["O", 0.6058, 0.1507, 0.4489], ["Tb", 0.8084, 0.2761, 0.4857], ["Tb", 0.3073, 0.4123, 0.7696], ["O", 0.4667, 0.7848, 0.4977], ["O", 0.4285, 0.5335, 0.6277], ["Tb", 0.4243, 0.9267, 0.465], ["O", 0.5431, 0.4164, 0.507], ["O", 0.7587, 0.5702, 0.6109], ["O", 0.4, 0.5406, 0.5186], ["O", 0.0176, 0.1233, 0.2314], ["O", 0.0115, 0.5084, 0.654], ["O", 0.7191, 0.8052, 0.5575], ["Tb", 0.1494, 0.9705, 0.5212], ["O", 0.1629, 0.9256, 0.331], ["O", 0.2304, 0.7821, 0.8692], ["O", 0.651, 0.1115, 0.8597], ["O", 0.506, 0.6303, 0.3169], ["O", 0.5771, 0.9259, 0.6157], ["O", 0.3344, 0.1847, 0.3796], ["Tb", 0.9199, 0.1935, 0.7267], ["Tb", 0.6571, 0.5894, 0.8234], ["O", 0.8165, 0.4614, 0.4515], ["O", 0.6008, 0.2327, 0.336], ["Tb", 0.1189, 0.714, 0.6145], ["O", 0.8742, 0.2758, 0.3591], ["Tb", 0.4183, 0.999, 0.8535], ["Tb", 0.3996, 0.7277, 0.346], ["O", 0.7761, 0.6791, 0.4659], ["O", 0.7051, 0.0279, 0.7467], ["Tb", 0.2036, 0.4773, 0.6504], ["O", 0.2957, 0.5811, 0.7333], ["O", 0.8504, 0.2024, 0.6472], ["O", 0.1482, 0.2994, 0.7045], ["O", 0.3763, 0.0481, 0.5198], ["O", 0.1732, 0.9637, 0.6079], ["O", 0.2183, 0.2614, 0.8322], ["O", 0.8324, 0.5463, 0.8092], ["O", 0.9426, 0.0055, 0.663], ["Tb", 0.0605, 0.214, 0.5082], ["Tb", 0.2485, 0.5935, 0.4959], ["Tb", 0.1611, 0.1443, 0.6516], ["O", 0.9949, 0.7573, 0.6847], ["Tb", 0.8301, 0.8991, 0.4766], ["O", 0.1997, 0.5851, 0.3212], ["Tb", 0.769, 0.3329, 0.6378], ["H", 0.8425, 0.6571, 0.2894], ["H", 0.3512, 0.1651, 0.2187], ["H", 0.3546, 0.843, 0.2433], ["H", 0.073, 0.1965, 0.2082], ["H", 0.6996, 0.4713, 0.9092], ["H", 0.8845, 0.0584, 0.9198], ["H", 0.8331, 0.7937, 0.8995], ["H", 0.4836, 0.767, 0.8829]]}, "definitions": "The barrier for holes is the channel's valence edge less the insulator's, and that for electrons is the insulator's conduction edge less the channel's. By our own rule, the glass's valence edge passes over one filled level for every 20 anions, which in oxides usually puts it 0.2 to 0.7 eV under the highest, and with nitrogen can put it further. Its conduction edge passes over up to as many empty levels that are spread over fewer than ten atoms.", "run_times": ["r²SCAN and HSE06 on the channel in our DFT code, 2 runs (3 to 12 atoms): 24 to 45 s each on 16 vCPUs (AMD EPYC, Intel Xeon).", "melt, quench and vibrations of the glass with PET-MAD, 6 runs (95 atoms): 2,027 to 2,539 s each on 4 vCPUs (AMD EPYC).", "r²SCAN relaxation of the glass in our DFT code, 6 runs (95 atoms): 109 to 561 s each on 16 vCPUs (AMD EPYC, Intel Xeon).", "levels of the glass in our DFT code, once with HSE06 and twice with dielectric-dependent PBE0, 6 runs (95 atoms): 208 to 405 s each on 16 vCPUs (AMD EPYC).", "melt and quench of the film with PET-MAD, 16 runs (127 atoms): 1,798 to 2,448 s each on 4 vCPUs (AMD EPYC).", "relaxation of the sheet on the film with PET-MAD and D3, 16 runs (163 atoms): 345 to 627 s each on 4 vCPUs (AMD EPYC).", "r²SCAN+rVV10 relaxation of the stack in our DFT code, 16 runs (163 atoms): 105 to 261 s each on 16 vCPUs (AMD EPYC, Intel Xeon)."]}